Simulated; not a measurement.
{"formula": "Ba2MnCrO6", "space_group": "C2/m", "property": "a calculation that gave no result", "of": {"calculation": "the phonons' Boltzmann equation", "settings": {"functional": "r2SCAN+U", "temperature": 300, "grain": 100}}, "method": {"name": "the phonons' Boltzmann equation, for the crystal as relaxed in r²SCAN+U (U = 1.7 eV on Mn and 1 eV on Cr)", "program": "dft"}, "notes": ["The remaining notes are on the crystal's structure and ground state.", "In our tests on oxides, the gap in r²SCAN with a U missed measured ones by 0.5 eV on average, and was about as often too wide as too narrow.", "r²SCAN+U can choose the wrong magnetic order, or give one to a crystal that really has none.", "With a U, an order of the d orbitals can distort a crystal far more than it really does."], "caution": "Some of these results are doubtful; see the notes after them.", "structure": {"cell": {"a": 9.979, "b": 5.701, "c": 4.827, "beta": 91.67}, "sites": [["Ba", "4i", 0.3322, 0, 0.245], ["Mn", "2a", 0, 0, 0], ["Cr", "2c", 0, 0, 0.5], ["O", "4i", 0.1502, 0, 0.7704], ["O", "8j", 0.0731, 0.224, 0.2583]], "relaxed_in": "r²SCAN+U (U = 1.7 eV on Mn and 1 eV on Cr)", "starting_structure": "a calculated one from the Alexandria database"}, "ground_state": {"method": "r²SCAN+U", "program": "dft", "energy_above_hull_meV_per_atom": 53, "magnetic_order": "ferrimagnetic", "kind_of_order_is_decided_in_this_method": false}, "notes_on_the_results": {"notes": ["The conductivity isn't settled, since the fitted force constants miss the cubic forces by 25.8%, where the limit is 25%. That is a failure of the fit, which in a magnet or a metal can come of the electrons changing their state as the atoms move.", "The remaining notes are on the crystal's structure and ground state.", "The crystal's relaxation began in space group P-3m1 with 10 atoms in the primitive cell, and didn't keep that symmetry.", "The magnetic order is undecided, since the states that were compared may fill their orbitals differently.", "Against the structure on which the magnetic orders were first compared, the lowest one's relaxation strains the crystal by up to 1.8% and shifts atoms by up to 0.09 Å."]}, "run_times": {"this_calculation": ["Drawing of randomly displaced supercells: 2 s on 4 vCPUs (Intel Xeon).", "r²SCAN+U single point, 74 runs (spin-polarised): from 33 s (60 atoms, 6 k-points) to 10 min (100 atoms, 18 k-points) on 16 vCPUs, summing to 2.6 h.", "PBEsol+U single point, 5 runs (spin-polarised): from 13 s (20 atoms, 24 k-points, light settings) to 24 s (10 atoms, 300 k-points) on 4 vCPUs, summing to 89 s.", "PBEsol+U single point, 2 runs (20 atoms, spin-polarised): 20 s (160 k-points) and 27 s (192 k-points) on 16 vCPUs.", "PBEsol+U search for the lowest filling of the orbitals, 2 runs (20 atoms, 12 k-points, spin-polarised, light settings): 17 to 91 s each on 4 vCPUs.", "PBEsol+U relaxation (20 atoms, 60 k-points, spin-polarised, 8 steps): 24 s on 16 vCPUs (AMD EPYC).", "PBEsol+U single point with band energies, 2 runs (10 atoms, 300 k-points, spin-polarised): 12 s (bands at 43 k-points) and 18 s (bands at 260 k-points) on 16 vCPUs (AMD EPYC).", "PBEsol+U single point with band energies (10 atoms, 300 k-points, bands at 10 k-points, spin-polarised): 28 s on 4 vCPUs (Intel Xeon).", "PBEsol+U DFPT permittivity and Born charges with their ground state (10 atoms, 300 k-points, further k-points of its own for the field's response, spin-polarised): 54 s on 16 vCPUs (AMD EPYC).", "phono3py, harmonic phonons, after a fit of force constants to given forces (10 atoms, 990 q-points): 57 s on 16 vCPUs (Intel Xeon).", "Together these used 42 vCPU-hours."]}}